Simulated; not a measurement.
{"formula": "K3LaBi2S6", "space_group": "C2/m", "property": "refractive index and optical absorption", "method": {"name": "r²SCAN with spin–orbit coupling, by independent particles, with the shift that would give HSE06's gap without the coupling, and without excitons, local fields or phonons", "program": "dft", "known_error": "In our tests it missed 15 measured gaps of compounds of Tl, Pb or Bi by 0.4 eV on average, mostly too low, and eight refractive indices were 4% too high."}, "notes": ["Each transition is smeared by 0.1 eV, which limits how well an onset is placed.", "r²SCAN misplaces the f levels of La, so the transitions from or to them are unreliable.", "The remaining notes are on the crystal's structure and ground state.", "Without spin–orbit coupling, the gap in r²SCAN+rVV10 of a compound of Pb, Bi or Po can be far wider than the real one, as it is in PbTe and Bi₂Te₃.", "With spin–orbit coupling a gap in r²SCAN+rVV10 is usually too narrow, so it needn't be nearer the real one than the gap without."], "values": {"refractive_index_at_long_wavelengths": 2.59, "electronic_permittivity": 6.71, "refractive_index_at_589_nm": 2.92, "refractive_index_at_589_nm_by_polarisation": {"perpendicular to the ab plane": 2.67, "along b": 3.04, "along a": 3.04}, "birefringence_at_long_wavelengths": 0.232, "birefringence_at_589_nm": 0.368, "abbe_number": null, "onset_of_direct_absorption_at_1_per_μm_eV": 2.56, "onset_above_band_gap_eV": 0.18, "onset_of_direct_absorption_at_10_per_μm_eV": 2.69, "direct_absorption_at_589_nm_per_μm": 0, "efficiency_of_an_ideal_solar_cell_0.5_μm_thick_by_direct_absorption_percent": 11.3}, "structure": {"cell": {"a": 7.21, "b": 12.488, "c": 7.691, "beta": 108.22}, "sites": [["K", "2a", 0, 0, 0], ["K", "4g", 0, 0.3327, 0], ["La", "2d", 0, 0.5, 0.5], ["Bi", "4h", 0, 0.1667, 0.5], ["S", "4i", 0.2328, 0, 0.7137], ["S", "8j", 0.2403, 0.3307, 0.7132]], "relaxed_in": "r²SCAN+rVV10", "starting_structure": "a calculated one from the Alexandria database"}, "ground_state": {"method": "r²SCAN+rVV10", "program": "dft", "energy_above_hull_meV_per_atom": 0, "magnetic_order": "none"}, "notes_on_the_results": {"notes": ["Every transition is moved up by 0.34 eV, which without the coupling would make the least direct gap 3.02 eV, as in HSE06. The coupling narrows r²SCAN's least direct gap by 0.64 eV, to 2.05 eV, which the shift makes 2.39 eV. It narrows r²SCAN's band gap by 0.64 eV, and the same change turns the 3.02 eV in HSE06 into 2.39 eV.", "The polarisations' onsets lie close together: their spread, from where one reaches 1 per μm to where all do, is 0.06 eV.", "Up to 9 eV, the mean ε₂, smoothed by 0.1 eV, has peaks of 5.6 at 2.8 eV, 11 at 3.6 eV, 10 at 5.2 eV and 6.3 at 7.5 eV.", "The mean index rises by 0.5360 from 656 to 486 nm, for an Abbe number of 3.6, which doesn't count, since the crystal absorbs at or near those wavelengths.", "Sunlight (AM1.5G) offers 7.7 mA/cm² above the band gap of 2.39 eV, of which a film 500 nm thick on a mirror, with no reflection at its front, absorbs 5.9. With only the radiative loss of a perfect absorber with that gap, a film's efficiency would be 11.3%.", "Without the coupling, by the same functional and shift, absorption would reach 1 per μm at 3.31 eV, which is 0.29 eV above its band gap of 3.02 eV; the index at 589 nm would be 2.72; the Abbe number would be 9.3; a film's efficiency would be 2.2%."]}, "run_times": {"this_property": ["r²SCAN single point, 2 runs (12 atoms): 7 s (30 k-points) and 24 s (5×5×5 k-mesh) on 4 vCPUs (Intel Xeon).", "r²SCAN single point with band energies (12 atoms, 30 k-points, bands at 76 k-points): 8 s on 16 vCPUs (AMD EPYC).", "r²SCAN single point with band energies (12 atoms, 30 k-points, bands at 40 k-points): 21 s on 4 vCPUs (Intel Xeon).", "HSE06 single point with band energies (12 atoms, 30 k-points, bands at 5 k-points): 21 s on 16 vCPUs (Intel Xeon).", "r²SCAN+SOC single point with band energies (12 atoms, 30 k-points, with a search for the band edges over many further k-points): 18 s on 16 vCPUs (AMD EPYC).", "r²SCAN+SOC single point with independent-particle optics (12 atoms, 36 k-points, 972-point k-mesh for the optics, 246 bands): 7.7 min on 16 vCPUs (AMD EPYC).", "r²SCAN single point with independent-particle optics (12 atoms, 36 k-points, 972-point k-mesh for the optics, 123 bands): 38 s on 16 vCPUs (AMD EPYC).", "r²SCAN single point with independent-particle optics (12 atoms, 60 k-points, 30-point k-mesh for the optics, 123 bands, k·p interpolation between the k-points): 1.7 min on 4 vCPUs (Intel Xeon).", "Together these used 2.6 vCPU-hours."]}}